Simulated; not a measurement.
{"film": "amorphous In–Ga oxide (In:Ga = 1:2)", "defect": "an oxygen vacancy", "series": "Oxygen vacancies in amorphous In–Ga oxide (In:Ga = 1:2), from site to site", "method": "Plane-wave PAW DFT in our DFT code, at the one k-point (¼, ¼, ¼) and at the film's own fixed lattice. r²SCAN found the structures, with the middle of a smooth cutoff at 330 eV in the searches and then at 540 eV. HSE06, DD-PBE0 and HISS are single points at those structures, at 510 eV. DD-PBE0 has 1/ε∞ = 0.284 of exact exchange, by the film's calculated ε∞, and HISS is a double range-separated hybrid. An even number of electrons was relaxed without spin, and then tested for a lower magnetic state in r²SCAN, but in the hybrids only at saddles with a narrow gap. \"HSE06, relaxed\" is no single point, but has each structure converged again in HSE06. At each charge DFT relaxed starting structures about the site, and for a full shell that stayed there a learned potential proposed more. The lowest form at the site was taken, which needn't be the lowest in the cell. Where hops were searched, it then settled, step by step, into any lower minimum that it reaches with its electrons kept, either over less than 0.2 eV or, if that minimum is no hop away, by a way no higher than its lowest hop. Values are for the settled form unless they say otherwise. A vacancy lies at that O site of the perfect film which is left over when all O are matched to those by the least movement, so it can move while trapped electrons stay on some of the same metals. An ionised one often settles at another site, and its main level then includes that move. Annealing, which wasn't done, would let an ionised one find lower sites and the glass close up further about it, and so raise its levels. A formation energy has the Fermi level at the conduction edge, counts O from ½O₂ and H from ½H₂ at rest, and has Kumagai and Oba's correction for a charge's images. A level (q/q′) is the Fermi level at which those charges tie. Levels are counted from the same method's conduction edge in the perfect cell, with its atoms at rest, so a negative one is in the gap and a positive one in the band. That edge is at Γ, from a 2×2×2 mesh. Electrons that spread over more than a quarter of the atoms are the band's, and give no value. Atoms' shares and charges, lengths and harmonic wavenumbers are r²SCAN's. A free energy adds the ideal gas and three modes for each atom that comes or goes, and no other change in the film's vibrations or edges. To see whether the glass itself had relaxed, each full shell's form was undone, with any missing O put back in the best of up to 25 holes. A form one hop away wasn't, and may include such a gain. It's the end of one of the lowest few hops, and others may end lower. In, Ga and Zn count as bonded to O within 2.65, 2.35 and 2.5 Å, and to H within 2.45, 2.2 and 2.25. A bond to O is broken or made if it passes that by 0.15 Å on both sides. Coordinates are in Å from the O, the vacant site, the H or the middle of two H.", "film's_making": "The film is modelled by 8 cubic, periodic and stoichiometric cells of 180 atoms, with no surface and no hydrogen of their own. A learned potential cooled each from a melt, at 10 K/ps from 1,900 to 700 K, at no pressure. r²SCAN relaxed the cells to zero pressure, though a cube keeps a shear stress of about 1 GPa, and aged them: it put a vacancy (neutral, and +2) or a proton at each O, or a hydride beside each metal atom, relaxed, undid that and relaxed again, and kept any form that was over 0.04 eV lower with no O–O or metal–metal bond. A wider search can still find lower ones. A sputtered or ALD film isn't made so, and its structure may differ.", "known_errors": "At 34 sites r²SCAN's search was repeated with twice the effort and another seed. Of their 60 forms, 49 kept their energy within 0.05 eV. Seven came out lower, by up to 0.4 eV (about 30% of r²SCAN's gap), and four higher, by up to 0.75. Forms in five compositions were relaxed again in cells eight times as large, in r²SCAN at the lower cutoff and with no new search. Some bare vacancies then gave their electrons to the band, and fell by 0.4 to 1.5 eV (30% of r²SCAN's gap or more), so the small cell can hold forms that a film wouldn't. They were all three neutral ones whose filled level lay within 0.3 eV of the conduction edge, three of 13 from there to 0.7, and seven of nine at +1 within 0.6, but none of 13 deeper forms. With electrons kept at the defect, 39 levels moved by 0.05 eV (root mean square; 4% of that gap), and 81 formation energies by 0.06, but 20 others, in which more than five atoms move over 0.5 Å, by 0.18 (15%). At the same structures, 16 r²SCAN levels differed in VASP by 0.04 eV, and 40 formation energies by 0.07 (root mean squares; 3 and 5% of the gap). From each method's conduction edge, 29 levels lay on average 0.57 eV higher in r²SCAN than in the RPA with G₀W₀'s edge, and 0.40 higher in HSE06 (19 and 14% of G₀W₀'s gap). DD-PBE0's and HISS's differed from the RPA's by 2 and 5% of it (root mean squares), though their gaps are 17% wider. Where the ionised vacancy barely stays at its site, how far it settles depends on the search. ", "lab_check": "We found no measured thermodynamic level or formation energy of this defect in an amorphous film, so those and their trends with composition are unchecked. In crystalline ZnO, each method makes the vacancy deep, with no stable +1 charge, as is observed. Its filled level's depth there was 32% (1.0 eV) less than its absorption peak's energy in HSE06, which misses our bar of 0.8 eV, and 9 to 11% less in DD-PBE0 and HISS. With no bar set, 53 neutral vacancies' filled levels in amorphous InGaZnO₄ were compared with the mean optical depths of states in two sorts of transistor, which were put down to vacancies only by comparison with DFT. On average HSE06's were 17 and 31% too shallow, DD-PBE0's 36 and 13% too deep, and HISS's within 15%. HSE06's gap of amorphous InGaZnO₄ is 21% under measured ones, and DD-PBE0's and HISS's are 8 to 9% over.", "cell": {"atoms": "In24 Ga48 O108", "side_Å": 13.1, "film's_density_g/cm³": 5.82}, "site": "cell 2, site 164 (In2Ga), an O that was chosen at random, apart from its cell's others", "that_O_in_the_perfect_film": {"its_metals_(and_how_many_O_each_has)": "Ga at 1.84 Å (4 O), In at 2.11 Å (5 O), In at 2.19 Å (6 O)", "Bader_charge_e": -1.29, "electron's_potential_energy_over_the_mean_at_O_eV": -0.01, "atoms_within_3.5_Å_xyz": "O 0.00 0.00 0.00; Ga 1.58 -0.53 0.77; In -1.69 -1.24 0.30; In -0.82 2.04 0.06; O -2.58 0.67 -0.11; O 1.04 -0.58 2.53; O 1.80 -0.07 -2.22; Ga 0.18 0.64 -2.89; O 2.21 -2.10 -0.09; O 2.99 0.59 0.47; O -0.25 2.31 -2.10; O -1.47 -0.11 -2.81; O -2.13 -0.44 2.42; O 1.13 3.12 0.07; Ga 1.99 -1.95 -1.92; O -1.67 2.08 2.15"}, "cell's_gap_eV": {"r²SCAN": 1.99, "HSE06": 3.05, "DD-PBE0": 4.08, "HISS": 4.0, "HSE06, relaxed": 3.09}, "calculated_static_permittivity_in_the_correction": 12.8, "charges": [{"charge": "+2", "starting_structures": "28, of which 6 went to another place or bonding", "film's_change": {"furthest_move": "O by 1.62 Å", "move_over_0.5_Å": "4 O, 1 Ga and 1 In", "bonds_broken": "2 Ga–O", "bonds_made": "3 In–O and 1 Ga–O"}, "atoms_within_3.5_Å_xyz": "O 1.51 1.19 0.51; Ga 1.81 -0.49 0.97; O -2.14 0.61 -0.05; In -0.69 2.28 0.18; In -2.23 -1.43 0.46; O 1.71 -0.04 -2.19; O 1.01 -0.74 2.55; Ga 0.15 0.67 -2.95; O 2.42 -1.86 -0.05; O -0.26 2.27 -2.09; O -1.42 -0.25 -2.84; O -2.09 -0.51 2.52; Ga 2.05 -1.87 -1.91; O -1.61 2.06 2.23", "formation_energy_eV": {"r²SCAN": 4.76, "HSE06": 4.98, "DD-PBE0": 5.91, "HISS": 6.09, "HSE06, relaxed": 5.04}, "of_which_the_images'_correction_in_r²SCAN_eV": 0.42, "a_lower_form_one_hop_away": {"hop": "the vacancy moves", "barrier_in_r²SCAN_eV": 0.25, "formation_energy_eV": {"r²SCAN": 4.08, "HSE06": 4.19, "DD-PBE0": 5.07, "HISS": 5.11, "HSE06, relaxed": 4.23}}}, {"charge": "+1", "starting_structures": "5, of which 1 gave electrons to the conduction band and 1 trapped their charge elsewhere in the film", "trapped_electrons": {"of_the_highest_filled_level": "Ga with 3 O has 23% (and gains 0.42 e), In with 4 O has 17% (and gains 0.25 e)", "closest_of_those_metals": "Ga–In at 3.20 Å, against 3.38 in the perfect film"}, "film's_change": {"furthest_move": "In by 0.93 Å", "move_over_0.5_Å": "1 In and 1 O", "bonds_broken": "2 In–O", "bonds_made": "1 In–O"}, "trapped_electrons'_Kohn–Sham_level_eV": {"r²SCAN": -1.28, "HSE06": -1.89, "DD-PBE0": -2.82, "HISS": -2.51, "HSE06, relaxed": -1.86}, "formation_energy_eV": {"r²SCAN": 4.55, "HSE06": 4.69, "DD-PBE0": 5.24, "HISS": 5.62, "HSE06, relaxed": 4.72}, "of_which_the_images'_correction_in_r²SCAN_eV": 0.11}, {"charge": "0", "starting_structures": "34", "trapped_electrons": {"of_the_highest_filled_level": "Ga with 3 O has 21% (and gains 0.67 e), In with 4 O has 17% (and gains 0.47 e)", "closest_of_those_metals": "Ga–In at 2.75 Å, against 3.38 in the perfect film"}, "film's_change": {"furthest_move": "In by 0.89 Å", "move_over_0.5_Å": "1 In and 1 O", "bonds_broken": "2 In–O", "bonds_made": "1 In–O"}, "atoms_within_3.5_Å_xyz": "Ga 1.35 -0.65 0.63; In -1.09 -1.53 -0.31; O -2.26 0.54 -0.03; In -0.92 2.24 0.10; O 0.99 -0.53 2.49; O 1.76 -0.13 -2.26; O 2.78 0.54 0.43; Ga 0.20 0.65 -2.95; O -0.26 2.26 -2.07; O -1.43 -0.12 -2.82; O 2.41 -2.12 -0.14; O 1.05 3.14 0.06; O 0.18 -2.55 -2.19; Ga 1.93 -2.03 -1.94; O -1.59 2.12 2.17", "trapped_electrons'_Kohn–Sham_level_eV": {"r²SCAN": -1.21, "HSE06": -1.85, "DD-PBE0": -2.78, "HISS": -2.44, "HSE06, relaxed": -1.91}, "formation_energy_eV": {"r²SCAN": 3.7, "HSE06": 3.52, "DD-PBE0": 3.61, "HISS": 4.0, "HSE06, relaxed": 3.51}}], "level_(+2/0)_from_the_conduction_edge_eV": {"r²SCAN": -0.53, "HSE06": -0.73, "DD-PBE0": -1.15, "HISS": -1.04, "HSE06, relaxed": -0.76}, "that_level_with_the_lower_forms_one_hop_away_eV": {"r²SCAN": -0.19, "HSE06": -0.33, "DD-PBE0": -0.73, "HISS": -0.56, "HSE06, relaxed": -0.36}, "stable_charge_at_the_conduction_edge,_before_any_hop": {"r²SCAN": "0", "HSE06": "0", "DD-PBE0": "0", "HISS": "0", "HSE06, relaxed": "0"}, "those_methods_agree_on_it": true, "levels_with_every_charge_at_the_chosen_site_eV": {"(+2/+1)": {"r²SCAN": -0.21, "HSE06": -0.29, "DD-PBE0": -0.67, "HISS": -0.47, "HSE06, relaxed": -0.32}, "(+1/0)": {"r²SCAN": -0.86, "HSE06": -1.17, "DD-PBE0": -1.63, "HISS": -1.62, "HSE06, relaxed": -1.21}}, "correlation_energy_U_there,_the_second_electron's_level_less_the_first's_eV": {"r²SCAN": -0.65, "HSE06": -0.88, "DD-PBE0": -0.96, "HISS": -1.14, "HSE06, relaxed": -0.89}, "notes": ["At charge +1, the program warns of unconfirmed_state in HSE06, DD-PBE0, HISS and relaxed HSE06."], "note_on_the_runs": "A run of rough relaxations has up to four, with the time of all and the steps of the longest.", "run_times": ["rough r²SCAN relaxations of a search, in our DFT code, 30 runs (179 to 180 atoms): 92 to 1,490 s each on 4 vCPUs (AMD EPYC, Intel Xeon).", "relaxations with a learned potential, and not DFT, 2 runs (179 atoms): 6 to 8 s each on one shared H100.", "r²SCAN relaxation and single point, in our DFT code, 5 runs (179 to 180 atoms): 201 to 346 s each on 8 vCPUs (AMD EPYC, Intel Xeon).", "single points in HSE06, DD-PBE0, HISS, with the search for lower states, in our DFT code, 4 runs (179 to 180 atoms): 41 to 195 s each on one H100.", "HSE06 relaxation and single point, in our DFT code, 4 runs (179 to 180 atoms): 24 to 77 s each on one H100.", "the molecule O₂ in each method, in our DFT code (2 atoms): 44 s on one H200.", "r²SCAN force constants by finite differences, in our DFT code (180 atoms): 424 s on 8 vCPUs (Intel Xeon).", "rough r²SCAN relaxations of a search, in our DFT code (180 atoms): 43 s on 8 vCPUs (AMD EPYC).", "single points in r²SCAN, HSE06, DD-PBE0, HISS, with the search for lower states, in our DFT code (180 atoms): 136 s on one H100.", "single points in HSE06, with the search for lower states, in our DFT code (180 atoms): 40 s on one H100."]}